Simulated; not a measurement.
{"title": "On fluorinated α-Al₂O₃(0001), with 15.3 F per nm², AlCl₃ hands one Cl to one Al atom, and leaves with one of the surface's halogen atoms", "sort": "barrier of a ligand exchange", "process": "A model of a step in thermal atomic layer etching. Materials and reagents are varied systematically, so this pair needn't be a known or workable etch.", "equation": "F* + AlCl₃ → Cl* + AlFCl₂", "notation": "A star marks what is bound to the surface. Each gas is the one written molecule, though some would condense or form dimers, as those of Al and Ga do strongly.", "surface": "fluorinated α-Al₂O₃(0001), with 15.3 F per nm². The reacting atom is one of the top Al atoms, chosen for its bonds to F. It starts with 3 O and 3 F as neighbours, of which no F is terminal. Only paths that hand the ligand to that atom were searched.", "series": [{"series": "On fluorides and fluorinated surfaces, AlCl₃ hands one Cl to a metal atom, and leaves with one of the surface's halogen atoms", "what_changes": "the surface", "here": "fluorinated α-Al₂O₃(0001), with 15.3 F per nm²"}, {"series": "On surfaces of Al₂O₃ that end in a halide, AlCl₃ hands one Cl to a metal atom, and leaves with one of the surface's halogen atoms", "what_changes": "the face or the site", "here": "fluorinated α-Al₂O₃(0001), with 15.3 F per nm²"}, {"series": "On fluorinated α-Al₂O₃(0001), with 15.3 F per nm², a reagent hands one Cl to one Al atom, and leaves with one of the surface's halogen atoms", "what_changes": "the reagent", "here": "AlCl₃"}, {"series": "On fluorinated α-Al₂O₃(0001), with 15.3 F per nm², MCl₃ hands one Cl to one Al atom, and leaves with one of the surface's halogen atoms", "what_changes": "the central atom M", "here": "Al"}, {"series": "On fluorinated α-Al₂O₃(0001), with 15.3 F per nm², a compound of Al hands one Cl to one Al atom, and leaves with one of the surface's halogen atoms", "what_changes": "the ligands that stay", "here": "AlCl₃"}, {"series": "On fluorinated α-Al₂O₃(0001), with 15.3 F per nm², AlL₃ hands one L to one Al atom, and leaves with one of the surface's halogen atoms", "what_changes": "the ligand L", "here": "Cl"}], "method": {"slab": "The slab was cut from the bulk crystal, with 4 Al–O₃–Al layers, of which the lowest is held. Each outer Al and its three O were replaced by three F. Its back has the same ending, which is held too. For this record DFT relaxed all but the 28 held atoms of the slab's 126 (Al₄₂O₄₂F₄₂), in a periodic cell of 12.58 by 12.58 Å at 120° (1.37 nm²) that is 22.5 Å high.", "dft": "Plane-wave PAW DFT, with a cutoff of 570 eV (around which the plane waves fade out), the Γ point alone, Gaussian smearing of 0.02 eV and a dipole correction. Each gas is one molecule in a box, at the same cutoff. Structures were converged on r²SCAN+rVV10's own forces, to 0.03 eV/Å unless a doubt says otherwise, by our optimiser, in which a learned potential only chooses the next point. Each energy is then a single point with a search for lower electronic states, magnetic ones included. The values in HSE06-D3(BJ), rev-vdW-DF2, RPBE and ωB97M-V are such single points on r²SCAN+rVV10's structures, and not those methods' own minima or saddles. RPBE has no dispersion term, so can put a state that dispersion binds, as it does a large adsorbed molecule, far too high.", "search": "Paths were searched with the potential PET-MAD (PET-MAD-S 1.6, learned from r²SCAN without spin), with D3(BJ) added. From 48 choices of reacting atoms it relaxed 199 poses with the bonds half made, tried to climb from 29 of them to saddles, and drove the bonds from 20 other starts, and found 42 paths, repeats included. The choices were of these sorts: Al goes to a bridging F of the same Al atom; Al goes to a bridging F that isn't bonded to that Al atom. 3 of the lowest paths were then tried in DFT. The record gives one that runs downhill from the gas if there is one, and otherwise the lowest, preferring those without side reactions. Each saddle has a negative curvature in DFT, and was followed down on both sides. A lower path, or another reaction altogether, may exist. Any barrier between the gas and the path's start wasn't searched for in DFT. Where a path's products lie above its saddle, it was ranked mostly by their energy in the potential. The potential also searched for deeper bound states, from about 30 starts in which the ligand had already passed. By the potential, none was deep enough for its rise to the products to exceed the path's largest.", "zero_point_terms": "They are harmonic, from the vibrations of 12 atoms at and around the reacting bonds, with all the others held.", "warnings": "The optimiser's points go through the program's interface for dynamics, which can warn of a trajectory's energy whenever the search jumps to an unrelated structure. A real change of electronic state at a given structure shows against its single point, and is then listed as a doubt."}, "known_errors": ["This sort missed our check against the temperatures at which chlorosilanes begin to exchange Cl for F on fluoride powders, which tests only an order. Over 14 cases, the path's highest point over the free reagent in r²SCAN+rVV10 put 16 of 22 like pairs (73%) in the measured order, where the mark was 75% and chance gives 50%. No other reagent or sort of surface was tested. Si(CH₃)₄, which doesn't react, lay above SiCl₄ on 5 of the 5 fluorides that have both values, where the mark was 5 of 6. No single step's measured barrier was found.", "A search with twice the effort and another seed led DFT to a highest saddle or a product over 0.1 eV lower in 8 of 28 repeated cases (by up to 1.19 eV), and to another sort of outcome in 3. On bare oxides alone, it found a lower one in 4 of 7. A finer k-mesh changed 14 cases' energies by 0.003 eV on average (0.4% of their mean size), and by at most 0.01.", "Molecules and crystals passed our check of the changes between like cases, against measured or tabulated enthalpies, which include the vibrations that these energies lack. r²SCAN+rVV10's mean errors, with their shares of the enthalpies' mean size, were 0.17 eV (5%) for 19 sublimations of halides, 0.10 eV (9%) for 13 gaseous dimers and adducts, 0.31 eV (33%) for 9 gas reactions that each exchange two to four F for Cl (half of it from InF₃ alone) and 0.33 eV (35%) for 4 reactions that form gaseous acetylacetonates. In the first two groups its values mostly lie above the enthalpies. On r²SCAN+rVV10's structures the four shares were 4, 8, 50 and 52% in HSE06-D3(BJ); 11, 10, 39 and 46% in rev-vdW-DF2; 43, 42, 41 and 53% in RPBE; 4, 5, 35 and 24% in ωB97M-V.", "Energies are electronic ones, extrapolated to no smearing, with no zero-point, thermal or entropy terms and no spin–orbit coupling. They hold for this slab and coverage, and the slab's size wasn't varied for this case."], "doubts": ["Its metal atoms are sixfold, under a closed layer of bridging F, so it's probably far less reactive than a rough fluorinated surface.", "Some of these results are doubtful; see the notes after them."], "reacting_bonds": {"site_and_mechanism": "Al goes to a bridging F of the same Al atom", "bonds_to_form": ["Cl128–Al104", "Al127–F113"], "bonds_to_break": ["Al127–Cl128"], "bonds_free_to_break_or_stay": ["F113–Al104"]}, "outcome": "Two saddles were found on the path. The step's largest rise is from the path's start to the products apart.", "values": [{"quantity": "barrier", "definition": "The energy of saddle 2 less that of the path's start. It's the path's largest rise from a minimum to a later saddle. Each method takes its own largest such value, among the sound states that it calculated, so in rev-vdW-DF2 and RPBE it's from the path's start to saddle 1.", "eV": {"r²SCAN+rVV10": 1.58, "HSE06-D3(BJ)": 1.66, "rev-vdW-DF2": 1.47, "RPBE": 1.6, "ωB97M-V": 1.51}, "agreement": "The slab's 4 methods with dispersion span 0.19 eV, or 12% of r²SCAN+rVV10's value.", "zero_point_term_to_add_eV": {"r²SCAN+rVV10": -0.01}}, {"quantity": "saddle's energy from the gas", "definition": "The energy of saddle 2 less that of the reactants apart. It's negative where the saddle lies below the gas's level. Each method takes its own largest such value, among the sound states that it calculated, so in rev-vdW-DF2 and RPBE it's from the reactants apart to saddle 1.", "eV": {"r²SCAN+rVV10": 1.17, "HSE06-D3(BJ)": 1.13, "rev-vdW-DF2": 1.16, "RPBE": 1.96, "ωB97M-V": 1.07}, "agreement": "The slab's 4 methods with dispersion agree on the sign, and span 0.10 eV, or 9% of r²SCAN+rVV10's value. RPBE, without dispersion, has the same sign as r²SCAN+rVV10.", "zero_point_term_to_add_eV": {"r²SCAN+rVV10": 0.01}}, {"quantity": "reverse barrier", "definition": "The energy of saddle 2 less that of the path's end. It's the largest such rise on the way back from the path's end. Each method takes its own largest such value, among the sound states that it calculated, so in rev-vdW-DF2 and RPBE it's from the path's end to saddle 1.", "eV": {"r²SCAN+rVV10": 0.31, "HSE06-D3(BJ)": 0.36, "rev-vdW-DF2": 0.4, "RPBE": 0.91, "ωB97M-V": 0.29}, "agreement": "The slab's 4 methods with dispersion span 0.11 eV, or 35% of r²SCAN+rVV10's value.", "zero_point_term_to_add_eV": {"r²SCAN+rVV10": -0.02}}, {"quantity": "largest rise", "definition": "Each method's own largest rise from one state to a later one, between the reactants and the products, among the states that it calculated. In r²SCAN+rVV10 it's from the path's start to the products apart.", "eV": {"r²SCAN+rVV10": 3.04, "HSE06-D3(BJ)": 3.07, "rev-vdW-DF2": 2.56, "RPBE": 1.96, "ωB97M-V": 2.96}, "agreement": "The slab's 4 methods with dispersion span 0.51 eV, or 17% of r²SCAN+rVV10's value.", "zero_point_term_to_add_eV": {"r²SCAN+rVV10": -0.04}}, {"quantity": "adsorption energy", "definition": "The energy of the path's start less that of the reactants apart. It's negative where the gas binds, before it reacts. Only places near the reacting sites were searched.", "eV": {"r²SCAN+rVV10": -0.41, "HSE06-D3(BJ)": -0.52, "rev-vdW-DF2": -0.31, "RPBE": 0.36, "ωB97M-V": -0.44}, "agreement": "The slab's 4 methods with dispersion agree on the sign, and span 0.21 eV, or 51% of r²SCAN+rVV10's value. RPBE, without dispersion, has the opposite sign to r²SCAN+rVV10.", "zero_point_term_to_add_eV": {"r²SCAN+rVV10": 0.02}}, {"quantity": "reaction energy", "definition": "The energy of the products apart less that of the reactants apart. It's negative where the step releases energy. The surface after was relaxed from this path's end, and may not be in its lowest form.", "eV": {"r²SCAN+rVV10": 2.63, "HSE06-D3(BJ)": 2.54, "rev-vdW-DF2": 2.26, "RPBE": 1.75, "ωB97M-V": 2.52}, "agreement": "The slab's 4 methods with dispersion agree on the sign, and span 0.37 eV, or 14% of r²SCAN+rVV10's value. RPBE, without dispersion, has the same sign as r²SCAN+rVV10.", "zero_point_term_to_add_eV": {"r²SCAN+rVV10": -0.02}}, {"quantity": "reaction energy before anything leaves", "definition": "The energy of the path's end less that of the reactants apart.", "eV": {"r²SCAN+rVV10": 0.86, "HSE06-D3(BJ)": 0.77, "rev-vdW-DF2": 0.76, "RPBE": 1.05, "ωB97M-V": 0.78}, "agreement": "The slab's 4 methods with dispersion agree on the sign, and span 0.10 eV, or 12% of r²SCAN+rVV10's value. RPBE, without dispersion, has the same sign as r²SCAN+rVV10.", "zero_point_term_to_add_eV": {"r²SCAN+rVV10": 0.03}}, {"quantity": "desorption energy of what leaves", "definition": "The energy of the products apart less that of the path's end. It includes the surface's relaxation afterwards, and no barrier to it was searched for.", "eV": {"r²SCAN+rVV10": 1.77, "HSE06-D3(BJ)": 1.77, "rev-vdW-DF2": 1.49, "RPBE": 0.69, "ωB97M-V": 1.74}, "agreement": "The slab's 4 methods with dispersion agree on the sign, and span 0.28 eV, or 16% of r²SCAN+rVV10's value. RPBE, without dispersion, has the same sign as r²SCAN+rVV10.", "zero_point_term_to_add_eV": {"r²SCAN+rVV10": -0.05}}, {"quantity": "reaction energy once the surface has settled", "definition": "The same equation's energy, with the surface after in the lowest form that a separate search found for the ligand on that atom. It was relaxed by DFT, at a cutoff of 570 eV throughout, and no path to it was calculated. This record's doubts don't cover that form.", "eV": {"r²SCAN+rVV10": 0.92, "rev-vdW-DF2": 0.86, "RPBE": 1.08, "HSE06-D3(BJ)": 0.79, "ωB97M-V": 0.84}, "agreement": "The slab's 4 methods with dispersion agree on the sign, and span 0.13 eV, or 14% of r²SCAN+rVV10's value. RPBE, without dispersion, has the same sign as r²SCAN+rVV10."}], "rate_constants": {"about": "log₁₀ of rates in s⁻¹ over one saddle at one site, by harmonic transition-state theory. Each takes its method's energies, and r²SCAN+rVV10's quantum vibrations of the atoms that the zero-point terms cover, with those under 50 cm⁻¹ raised to that. The spread is that of the methods with dispersion. It isn't the whole error, since tunnelling, other paths, anharmonic motion and the other atoms' entropy are left out. None is given where a barrier is too low for the theory, or from a molecule that the method binds by under 3kT. They haven't been checked against measurements, and aren't rates of growth or etching.", "tables": [{"of": "From the gas over saddle 2. It's for a free site and an ideal gas at 1 Torr, and holds while adsorbed molecules mostly desorb again. None is given where they would mostly fill the site. The products lie above this saddle, so the whole step can be far slower. In RPBE another of the path's rises is larger, so there the step can be slower than this.", "rates": [{"celsius": 150, "log10_per_second": {"r²SCAN+rVV10": -13.6, "HSE06-D3(BJ)": -13.1, "rev-vdW-DF2": -13.3, "RPBE": -21.0, "ωB97M-V": -12.4}, "spread_in_decades": 1.2}, {"celsius": 250, "log10_per_second": {"r²SCAN+rVV10": -10.7, "HSE06-D3(BJ)": -10.4, "rev-vdW-DF2": -10.5, "RPBE": -16.7, "ωB97M-V": -9.8}, "spread_in_decades": 0.9}, {"celsius": 350, "log10_per_second": {"r²SCAN+rVV10": -8.7, "HSE06-D3(BJ)": -8.5, "rev-vdW-DF2": -8.5, "RPBE": -13.8, "ωB97M-V": -7.9}, "spread_in_decades": 0.8}]}, {"of": "From the path's start over saddle 2. The molecule can desorb instead, so this doesn't rank gases by how readily they react. The products lie above this saddle, so the whole step can be far slower.", "rates": [{"celsius": 150, "log10_per_second": {"r²SCAN+rVV10": -6.5, "HSE06-D3(BJ)": -7.5, "rev-vdW-DF2": -5.0, "RPBE": null, "ωB97M-V": -5.8}, "spread_in_decades": 2.5}, {"celsius": 250, "log10_per_second": {"r²SCAN+rVV10": -2.9, "HSE06-D3(BJ)": -3.7, "rev-vdW-DF2": -1.7, "RPBE": null, "ωB97M-V": -2.3}, "spread_in_decades": 2.0}, {"celsius": 350, "log10_per_second": {"r²SCAN+rVV10": -0.5, "HSE06-D3(BJ)": -1.1, "rev-vdW-DF2": 0.6, "RPBE": null, "ωB97M-V": 0.0}, "spread_in_decades": 1.7}]}, {"of": "Backwards from the path's end over saddle 2. The molecule can desorb instead, so this doesn't rank gases by how readily they react. In RPBE another of the path's rises is larger, so there the step can be slower than this.", "rates": [{"celsius": 150, "log10_per_second": {"r²SCAN+rVV10": 8.3, "HSE06-D3(BJ)": 7.7, "rev-vdW-DF2": 7.5, "RPBE": 3.2, "ωB97M-V": 8.6}, "spread_in_decades": 1.1}, {"celsius": 250, "log10_per_second": {"r²SCAN+rVV10": 9.0, "HSE06-D3(BJ)": 8.5, "rev-vdW-DF2": 8.3, "RPBE": 4.9, "ωB97M-V": 9.2}, "spread_in_decades": 0.9}, {"celsius": 350, "log10_per_second": {"r²SCAN+rVV10": 9.5, "HSE06-D3(BJ)": 9.0, "rev-vdW-DF2": 8.9, "RPBE": 6.0, "ωB97M-V": 9.6}, "spread_in_decades": 0.7}]}]}, "states": {"about": "All of these are r²SCAN+rVV10's, unless a key names another method. An atom's number is its place in the cell, and a bonded neighbour is any atom within about 1.3 times the sum of the covalent radii, which at a saddle can be a mere contact. Energies count from the surface before the step, with any arriving gas far away. An imaginary wavenumber is from DFT's curvature along a direction that the optimiser's model gave, so its size is a lower limit. A slab's gap and edges are those of the whole thin slab at its k-points, surface states and underside included, so they aren't the material's own. Where a molecule has no bound empty level, its LUMO is a state of its box. The dipole is the whole cell's, and is positive where its positive end is on top.", "in_order": [{"state": "the surface before the step", "is": "a minimum", "lengths_Å": {"F113–Al104": 1.76}, "bonded_neighbours_Å": {"Al104": "F113 1.76, F116 1.76, F120 1.76, O79 1.92, O74 1.92, O73 1.92", "F113": "Al104 1.76, Al95 1.85"}, "bader_charges_e": {"Al104": 2.62, "F113": -0.89}, "gap_eV": {"r²SCAN+rVV10": 7.71, "HSE06-D3(BJ)": 8.7}, "band_edges_from_the_vacuum_eV": {"r²SCAN+rVV10": {"highest_filled": -9.32, "lowest_empty": -1.61}, "HSE06-D3(BJ)": {"highest_filled": -10.19, "lowest_empty": -1.5}}, "dipole_e_Å": -0.04}, {"state": "the arriving gas", "is": "a molecule of AlCl₃", "lengths_Å": {"Al127–Cl128": 2.07}, "bonded_neighbours_Å": {"Al127": "Cl129 2.07, Cl130 2.07, Cl128 2.07", "Cl128": "Al127 2.07"}, "bader_charges_e": {"Al127": 2.44, "Cl128": -0.81}, "homo_lumo_gap_eV": {"r²SCAN+rVV10": 6.51, "HSE06-D3(BJ)": 7.14}}, {"state": "the path's start", "is": "a minimum", "energy_eV": -0.41, "lengths_Å": {"Cl128–Al104": 4.33, "Al127–F113": 3.62, "Al127–Cl128": 2.08, "F113–Al104": 1.76}, "bonded_neighbours_Å": {"Al104": "F116 1.75, F120 1.75, F113 1.76, O79 1.92, O74 1.92, O73 1.93", "F113": "Al104 1.76, Al95 1.83", "Al127": "Cl130 2.07, Cl128 2.08, Cl129 2.08", "Cl128": "Al127 2.08"}, "bader_charges_e": {"Al104": 2.62, "F113": -0.89, "Al127": 2.46, "Cl128": -0.81, "sum over the atoms from the gas": 0.04}, "gap_eV": {"r²SCAN+rVV10": 6.09, "HSE06-D3(BJ)": 6.87}, "dipole_e_Å": -0.4}, {"state": "saddle 1", "is": "a saddle", "energy_eV": 1.12, "lengths_Å": {"Cl128–Al104": 2.3, "Al127–F113": 2.77, "Al127–Cl128": 2.34, "F113–Al104": 1.71}, "angles_deg": {"Al127–Cl128–Al104": 105, "F113–Al104–Cl128": 82, "Cl128–Al127–F113": 63, "Al104–F113–Al127": 108}, "imaginary_wavenumber_per_cm": 111, "bonded_neighbours_Å": {"Al104": "F120 1.69, F116 1.69, F113 1.71, Cl128 2.30", "F113": "Al104 1.71, Al95 1.86", "Al127": "F119 1.86, Cl130 2.08, Cl129 2.08, Cl128 2.34", "Cl128": "Al104 2.30, Al127 2.34"}, "bader_charges_e": {"Al104": 2.61, "F113": -0.92, "Al127": 2.5, "Cl128": -0.81}, "gap_eV": {"r²SCAN+rVV10": 6.38, "HSE06-D3(BJ)": 7.15}, "dipole_e_Å": 0.05, "other_bonds_since_the_reactants": "F119–Al127 formed, and O73–Al104, O74–Al104, O79–Al104 and Al95–F119 parted"}, {"state": "intermediate 1", "is": "a minimum", "energy_eV": 1.06, "lengths_Å": {"Cl128–Al104": 2.19, "Al127–F113": 2.9, "Al127–Cl128": 2.43, "F113–Al104": 1.7}, "other_bonds_since_the_reactants": "F119–Al127 formed, and O73–Al104, O74–Al104, O79–Al104 and Al95–F119 parted"}, {"state": "saddle 2", "is": "a saddle", "energy_eV": 1.17, "lengths_Å": {"Cl128–Al104": 2.12, "Al127–F113": 2.22, "Al127–Cl128": 2.62, "F113–Al104": 1.75}, "angles_deg": {"Al127–Cl128–Al104": 87, "F113–Al104–Cl128": 92, "Cl128–Al127–F113": 70, "Al104–F113–Al127": 111}, "imaginary_wavenumber_per_cm": 74, "bonded_neighbours_Å": {"Al104": "F116 1.68, F120 1.68, F113 1.75, Cl128 2.12", "F113": "Al104 1.75, Al95 2.07, Al127 2.22", "Al127": "F119 1.83, F113 2.22, Cl129 2.07, Cl130 2.07, Cl128 2.62", "Cl128": "Al104 2.12, Al127 2.62"}, "bader_charges_e": {"Al104": 2.6, "F113": -0.93, "Al127": 2.51, "Cl128": -0.81}, "gap_eV": {"r²SCAN+rVV10": 6.09, "HSE06-D3(BJ)": 7.02}, "dipole_e_Å": 0.28, "other_bonds_since_the_reactants": "F119–Al127 formed, and O73–Al104, O74–Al104, O79–Al104 and Al95–F119 parted"}, {"state": "the path's end", "is": "a minimum", "energy_eV": 0.86, "lengths_Å": {"Cl128–Al104": 2.05, "Al127–F113": 1.82, "Al127–Cl128": 4.01, "F113–Al104": 1.78}, "bonded_neighbours_Å": {"Al104": "F116 1.69, F120 1.70, F113 1.78, Cl128 2.05", "F113": "Al104 1.78, Al127 1.82", "Al127": "F119 1.79, F113 1.82, Cl129 2.06, Cl130 2.07", "Cl128": "Al104 2.05"}, "bader_charges_e": {"Al104": 2.59, "F113": -0.92, "Al127": 2.54, "Cl128": -0.8}, "gap_eV": {"r²SCAN+rVV10": 6.23, "HSE06-D3(BJ)": 7.24}, "dipole_e_Å": 0.07, "other_bonds_since_the_reactants": "F119–Al127 formed, and O73–Al104, O74–Al104, O79–Al104, Al95–F113 and Al95–F119 parted"}, {"state": "the surface after the step", "is": "a minimum", "lengths_Å": {"Cl128–Al104": 2.05}, "bonded_neighbours_Å": {"Al104": "F116 1.69, F120 1.71, F114 1.78, Cl128 2.05", "Cl128": "Al104 2.05"}, "bader_charges_e": {"Al104": 2.59, "Cl128": -0.8}, "gap_eV": {"r²SCAN+rVV10": 6.49, "HSE06-D3(BJ)": 7.53}, "band_edges_from_the_vacuum_eV": {"r²SCAN+rVV10": {"highest_filled": -8.24, "lowest_empty": -1.74}, "HSE06-D3(BJ)": {"highest_filled": -9.15, "lowest_empty": -1.62}}, "dipole_e_Å": 0.34, "other_bonds_since_the_reactants": "Al104–F114 formed, and O73–Al104, O74–Al104, O79–Al104 and Al92–F114 parted"}, {"state": "the leaving gas", "is": "a molecule of AlCl₂F", "lengths_Å": {"Al127–F113": 1.63}, "bonded_neighbours_Å": {"F113": "Al127 1.63", "Al127": "F113 1.63, Cl130 2.06, Cl129 2.06"}, "bader_charges_e": {"F113": -0.87, "Al127": 2.5}, "homo_lumo_gap_eV": {"r²SCAN+rVV10": 6.72, "HSE06-D3(BJ)": 7.36}}]}, "structures": {"about": "Positions in Å of the reacting groups and the atoms that hold them, with the vacuum along +z. The minima and saddles are r²SCAN+rVV10's. The slab is periodic in its plane, so two bonded atoms may be printed a cell apart.", "the path's start": "O73 1.11 0.96 10.24; O74 0.28 -1.44 10.24; O79 -1.39 0.48 10.24; Al95 2.68 0.53 11.14; Al104 -0.01 0.00 11.48; F113 1.52 -0.33 12.28; F116 -1.03 -1.16 12.31; F119 4.00 -0.13 12.42; F120 -0.48 1.47 12.31; Al127 4.03 0.05 14.87; Cl128 2.08 0.67 15.21; Cl129 4.50 -1.96 15.11; Cl130 5.55 1.45 15.02", "saddle 1": "O73 1.08 1.01 10.23; O74 0.29 -1.49 10.22; O79 -1.45 0.50 10.23; Al95 2.63 0.54 10.86; Al104 0.18 0.06 12.42; F113 1.76 -0.53 12.11; F116 -1.01 -1.14 12.44; F119 4.05 -0.24 12.67; F120 -0.48 1.61 12.37; Al127 3.31 -0.04 14.35; Cl128 1.00 0.26 14.56; Cl129 3.67 -1.87 15.27; Cl130 4.12 1.72 15.11", "saddle 2": "O73 1.10 1.02 10.18; O74 0.30 -1.49 10.23; O79 -1.47 0.50 10.20; Al95 2.59 0.57 10.89; Al104 0.03 0.01 12.94; F113 1.68 -0.38 12.48; F116 -1.07 -1.16 12.47; F119 4.04 -0.27 12.67; F120 -0.43 1.53 12.39; Al127 3.05 -0.17 14.21; Cl128 0.57 0.12 14.99; Cl129 3.25 -2.00 15.16; Cl130 3.68 1.59 15.10", "the path's end": "O73 1.09 1.03 10.16; O74 0.30 -1.50 10.21; O79 -1.48 0.50 10.18; Al95 2.61 0.62 10.76; Al104 -0.34 0.07 13.37; F113 1.39 -0.33 13.29; F116 -1.07 -1.15 12.45; F119 3.94 -0.35 12.75; F120 -0.43 1.47 12.41; Al127 2.94 -0.30 14.24; Cl128 -0.88 0.22 15.35; Cl129 3.08 -2.06 15.31; Cl130 3.13 1.53 15.20"}, "notes_on_the_results": {"doubts": ["By the surface after the step, Al104 has lost 3 further bonds and risen 1.8 Å. So this path also pulls that atom from its site, and says little about the step at a more open one.", "This path leaves the surface 1.71 eV above its lowest form, so its reaction energy, and any rise to its products, overstate what the exchange has to cost."]}, "run_times": ["search for a molecule's low forms with the learned potential OrbMol-v2, 2 runs (4 atoms): 10 to 14 s each on 8 vCPUs (AMD EPYC).", "search for the step's paths with the learned potential PET-MAD and D3(BJ) (130 atoms): 3,539 s on 16 vCPUs (Intel Xeon).", "r²SCAN+rVV10 relaxation, with the learned potential PET-MAD choosing the steps, 5 runs (126 to 130 atoms): 30 to 153 s each on 16 vCPUs (AMD EPYC, Intel Xeon).", "r²SCAN+rVV10 single point, with a search for lower electronic states, 10 runs (126 to 130 atoms): 41 to 172 s each on 16 vCPUs (AMD EPYC, Intel Xeon).", "r²SCAN+rVV10 relaxation of a molecule in the DFT code, with the learned potential PET-MAD choosing the steps, 3 runs (4 atoms): 24 to 37 s each on 8 vCPUs (Intel Xeon).", "r²SCAN+rVV10 single point of a molecule in the DFT code, with a search for lower electronic states, 5 runs (4 atoms): 20 to 47 s each on 8 vCPUs (AMD EPYC, Intel Xeon).", "r²SCAN+rVV10 search for saddles and their ends in the DFT code, with the learned potential PET-MAD choosing the steps (130 atoms): 642 s on 16 vCPUs (AMD EPYC).", "rev-vdW-DF2 single point of a molecule in the DFT code, with a search for lower electronic states, 4 runs (4 atoms): 22 to 33 s each on 8 vCPUs (AMD EPYC, Intel Xeon).", "RPBE single point of a molecule in the DFT code, with a search for lower electronic states, 4 runs (4 atoms): 10 to 23 s each on 8 vCPUs (AMD EPYC, Intel Xeon).", "HSE06-D3(BJ) single point of a molecule in the DFT code, with a search for lower electronic states, 4 runs (4 atoms): 23 to 39 s each on 8 vCPUs (AMD EPYC, Intel Xeon).", "ωB97M-V single point of a molecule in the DFT code, with a search for lower electronic states, 4 runs (4 atoms): 54 to 90 s each on 8 vCPUs (AMD EPYC, Intel Xeon).", "rev-vdW-DF2 single point, with a search for lower electronic states, 3 runs (126 atoms): 29 to 46 s each on 16 vCPUs (AMD EPYC).", "RPBE single point, with a search for lower electronic states, 3 runs (126 atoms): 21 to 27 s each on 16 vCPUs (AMD EPYC).", "HSE06-D3(BJ) single point, with a search for lower electronic states, 3 runs (126 atoms): 12 to 16 s each on one H200.", "ωB97M-V single point, with a search for lower electronic states (126 atoms): 22 s on one H100.", "rev-vdW-DF2 single points on 5 structures in the DFT code, with a search for lower electronic states (130 atoms): 241 s on 16 vCPUs (Intel Xeon).", "RPBE single points on 5 structures in the DFT code, with a search for lower electronic states (130 atoms): 378 s on 16 vCPUs (Intel Xeon).", "HSE06-D3(BJ) single points on 5 structures in the DFT code, with a search for lower electronic states (130 atoms): 65 s on one H100.", "ωB97M-V single points on 5 structures in the DFT code, with a search for lower electronic states (130 atoms): 114 s on one H100.", "r²SCAN+rVV10 force constants by finite differences in the DFT code, 6 runs (126 to 130 atoms): 268 to 822 s each on 16 vCPUs (AMD EPYC, Intel Xeon).", "r²SCAN+rVV10 force constants by finite differences in the DFT code, 2 runs (4 atoms): 134 to 160 s each on 8 vCPUs (Intel Xeon).", "search for bound states with the learned potential PET-MAD and D3(BJ) (130 atoms): 260 s on 16 vCPUs (Intel Xeon).", "ωB97M-V single point, with a search for lower electronic states, 2 runs (126 atoms): 25 to 28 s each on one H200.", "search for low forms with the learned potential PET-MAD and D3(BJ) (126 atoms): 1,350 s on 16 vCPUs (AMD EPYC).", "r²SCAN+rVV10 relaxation of a molecule in the DFT code, with the learned potential OrbMol-v2 choosing the steps, 2 runs (4 atoms): 14 to 15 s each on 16 vCPUs (AMD EPYC)."]}